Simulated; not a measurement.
{"formula": "Li2B4O7", "space_group": "I4_1cd", "property": "the elastic constants, and the bulk, shear and Young's moduli", "method": {"name": "small strains, starting from the crystal as relaxed in optB86b-vdW", "program": "VASP 6.6.1", "run_in": "optB86b-vdW", "as_run": ["VASP strained the relaxed crystal, in optB86b-vdW."], "by_quantity": ["bulk modulus: optB86b-vdW, Hill's mean"], "in_general": "The cell is strained slightly along each independent direction, its atoms are relaxed, and the elastic constants are read from the stresses, in the ground state's own method and magnetic order. The moduli are Hill's means for a dense polycrystal at 0 K. They say how a perfect crystal gives at first, and nothing of when it yields or breaks. Our DFT code, VASP or ABINIT gives the forces and stresses, and our own scripts fit the constants to them. Outside our DFT code they also relax the atoms, and they correct VASP's stress for its cutoff."}, "notes": ["VASP strained the relaxed crystal, in optB86b-vdW."], "structure": {"cell": {"a": 9.463, "c": 10.34}, "sites": [["Li", "16b", 0.1499, 0.166, 0], ["B", "16b", 0.055, 0.1122, 0.7343], ["B", "16b", 0.0888, 0.332, 0.6036], ["O", "8a", 0, 0, 0.1521], ["O", "16b", 0.0553, 0.342, 0.0835], ["O", "16b", 0.0652, 0.1796, 0.309], ["O", "16b", 0.1412, 0.218, 0.6682]], "relaxed_in": "optB86b-vdW", "starting_structure": "a measured one from the Crystallography Open Database"}, "values": {"bulk_modulus_in_GPa": 41, "shear_modulus_in_GPa": 45, "Young's_modulus_in_GPa": 98}, "notes_on_the_results": {"notes": ["Elastic constants in GPa (atoms relaxed under strains of about 1%, x along a and y in the plane of a and b): C₁₁ = 131, C₁₂ = −4.6, C₁₃ = 24.9, C₃₃ = 46.4, C₄₄ = 54.3, C₆₆ = 53.5.", "A polycrystal, by Hill's mean: bulk modulus 41.5 GPa, shear modulus 44.5 GPa, Young's modulus 98.3 GPa, Poisson's ratio 0.10."]}, "run_times": {"this_calculation": ["The learned potential PET-OMat, finite-difference Hessian to precondition DFT's relaxation, 5 runs (52 atoms): 20 to 45 s each on 4 vCPUs (AMD EPYC), summing to 2.8 min.", "VASP, optB86b-vdW relaxation in a fixed cell for the elastic constants, 5 runs (52 atoms, 45 k-points): from 7.0 min (2 steps) to 19 min (6 steps) on 32 vCPUs, summing to 55 min.", "Together these used 30 vCPU-hours."]}}